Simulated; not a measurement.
{"formula": "IrPdZn5", "space_group": "P4/mmm", "property": "optical response and colour of a metal", "method": {"name": "r²SCAN", "program": "dft", "known_error": "In our tests on 21 metals, its reflectance near 633 nm missed the measured one by 4 percentage points in the median, but by 19 to 28 in copper, TiN and AuAl₂, and in an earlier test by 38 in VN."}, "notes": ["The spectrum is that of independent particles, without local fields or spin–orbit coupling. The free electrons' damping isn't calculated, but taken as 0.1 eV. The transitions between bands are smeared by 0.1 eV, and their lifetimes, which would smooth peaks and dips, are left out.", "A reflectance is a flat surface's at normal incidence, and the colour is that of its mirror reflection in daylight. They and ε are means over polarisations. The film is free-standing and has that mean ε, and the sunlight is AM1.5G. The sphere is far smaller than the wavelength, and a value for a range is a mean over photon energy.", "The lowest plasmon is taken as the first energy at which ε₁ rises through zero with an ε₂ under 2, or under 5 if that zero is sharp. The strongest peak of energy loss can lie far higher. Over 8 eV ε₁ often grazes zero, so the plasmon can be many eV wide, and another zero could have counted. Its energy hasn't been tested against measurement."], "values": {"unscreened_plasma_energy_of_free_electrons_eV": 7.0, "least_unscreened_plasma_energy_over_polarisations_eV": 6.35, "polarisation_of_plasmon_and_onset": "across c", "lowest_plasmon_eV": 13.46, "interband_onset_eV": null, "reflectance_percent": {"450 nm": 50, "550 nm": 55, "633 nm": 63, "650 nm": 67}, "permittivity_at_633_nm": {"ε1": -9.1, "ε2": 12}, "interband_ε2": {"0.5 eV": 68, "0.75 eV": 25, "1 eV": 15, "1.25 eV": 13, "1.5 eV": 16, "2 eV": 11, "3 eV": 9.5, "5 eV": 6.4}, "plasmonic_quality_−ε1/ε2_at_633_nm": 0.76, "colour_CIELAB": {"L*": 80, "a*": 1, "b*": 5, "C*": 5}, "sunlight_absorbed_by_an_opaque_piece_percent": 30, "daylight_through_a_10_nm_film_percent": 33, "width_of_hyperbolic_range_eV": 0.0, "absorption_of_a_small_sphere_in_water_um2_per_um3": {"400 to 700 nm": 23, "700 to 1350 nm": 3.8}, "mean_interband_ε2_from_800_to_2500_nm": 22}, "structure": {"cell": {"a": 4.364, "c": 5.557}, "sites": [["Ir", "1a", 0, 0, 0], ["Pd", "1d", 0.5, 0.5, 0.5], ["Zn", "1b", 0, 0, 0.5], ["Zn", "4i", 0, 0.5, 0.2341]], "relaxed_in": "r²SCAN", "starting_structure": "a calculated one from the Alexandria database"}, "ground_state": {"method": "r²SCAN", "program": "dft", "energy_above_hull_meV_per_atom": 98, "magnetic_order": "none"}, "notes_on_the_results": {"notes": ["The free electrons' plasma energy is 7.00 eV (7.3 across c and 6.4 along c). The plasmon is given for light polarised across c, where the crystal conducts best. With the transitions between bands, the lowest plasmon lies at 13.46 eV, where that polarisation's ε₁ rises through zero and ε₂, with the free electrons' part, is 1.4.", "Up to 8 eV, the mean ε₂ of the transitions between bands has a local peak of 16 at 1.6 eV. For light polarised across c, the ε₂ of the transitions between bands is already over 1 at 0.3 eV, the lowest energy that is looked at, so no onset is given. A clear window, in which it stays under 1 just above the plasmon, is looked for only where the plasmon lies under 5 eV.", "At 633 nm, by axis, ε is −5.8 + 7.1i across c and −16 + 22i along c. Depending on the polarisation, it reflects 59% across c and 71% along c, a contrast of 12 points.", "The absorption of a small sphere of it in water has no strong, clear peak between 0.5 and 5 eV, but rises to 81 μm² per μm³ by 5 eV. The sphere's plasmon needs ε₁ near −3.5 and a small ε₂.", "From 6.71 eV to 7.62 eV, ε₁ is negative for one polarisation and positive for another, and that is the widest of several such stretches. But to count as hyperbolic it has to be larger in size than ε₂ in both, and no such range is 0.05 eV wide. Within that stretch it comes nearest at 7.33 eV, where ε is −0.32 + 3.9i across c and 0.34 + 4.2i along c."]}, "run_times": {"this_property": ["r²SCAN single point with independent-particle optics (7 atoms, 588 k-points, 294-point k-mesh for the optics, 93 bands, k·p interpolation between the k-points): 67 s on 4 vCPUs (Intel Xeon)."]}}